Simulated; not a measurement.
{"formula": "InSb4F13", "space_group": "I-4", "property": "electronic permittivity and Born charges", "method": {"name": "HSE06 perturbation theory, with the ions held, on the structure from r²SCAN", "program": "dft", "known_error": "In our tests of HSE06 on 19 crystals without moments, the electronic permittivity was typically 2% from the measured one, and at worst 35% too low."}, "notes": ["The indices and the reflectance, at normal incidence, hold well below the gap and above the vibrations, and the polarisability is by Clausius and Mossotti's relation. A single permittivity is a mean over directions, and the single index and the reflectance follow from the mean electronic permittivity. The principal indices are listed lowest first, and the birefringence is their spread.", "Tensors have x along a and y in the plane of a and b, and a Born tensor is that of the atom at its site's listed position, with a row for each direction of the field. An element's sites are numbered in the structure's order.", "The structure's stability wasn't tested in HSE06.", "The values leave out spin–orbit coupling.", "The remaining notes are on the crystal's structure and ground state.", "The gap of a halide in r²SCAN is typically 25 to 35% too narrow, by our tests."], "values": {"electronic_permittivity": 2.77, "refractive_index": 1.66, "principal_refractive_indices": [1.653, 1.653, 1.683], "birefringence": 0.029, "reflectance_below_the_gap": 0.062, "electronic_polarisability_Å3_per_formula_unit": 26.4, "electronic_permittivity_tensor": [[2.73, 0, 0], [0, 2.73, 0], [0, 0, 2.83]], "born_charges_e": [{"site": "In", "mean": 1.84, "tensor": [[1.44, 0.08, 0], [-0.08, 1.44, 0], [0, 0, 2.65]]}, {"site": "Sb", "mean": 3.72, "tensor": [[3.17, -0.06, -0.1], [0.03, 4.34, -0.09], [-0.22, -0.2, 3.64]]}, {"site": "F1", "mean": -1.67, "tensor": [[-1.51, -0.15, 0], [0.15, -1.51, 0], [0, 0, -1.98]]}, {"site": "F2", "mean": -1.34, "tensor": [[-1.2, -0.51, 0.03], [-0.81, -1.57, -0.67], [-0.2, -0.67, -1.24]]}, {"site": "F3", "mean": -1.26, "tensor": [[-1.31, -0.67, -0.35], [-0.37, -1.3, -0.43], [-0.27, -0.58, -1.17]]}, {"site": "F4", "mean": -1.16, "tensor": [[-1.03, -0.17, 0.33], [-0.29, -1.06, 0.26], [0.61, 0.24, -1.4]]}]}, "structure": {"cell": {"a": 9.563, "c": 6.526}, "sites": [["In", "2a", 0, 0, 0], ["Sb", "8g", 0.0228, 0.2999, 0.4968], ["F", "2c", 0, 0.5, 0.25], ["F", "8g", 0.0715, 0.8494, 0.6578], ["F", "8g", 0.082, 0.3686, 0.9022], ["F", "8g", 0.0996, 0.7658, 0.2787]], "relaxed_in": "r²SCAN", "starting_structure": "a guess, made by putting other elements into another crystal's structure, and relaxing or resizing it with learned potentials"}, "ground_state": {"method": "r²SCAN", "program": "dft", "energy_above_hull_meV_per_atom": 44, "magnetic_order": "none"}, "run_times": {"this_property": ["HSE06 single point (18 atoms, 3×3×3 k-mesh): 15 s on 16 vCPUs (AMD EPYC).", "HSE06 DFPT permittivity and Born charges with their ground state (18 atoms, 3×3×3 k-mesh, further k-points of its own for the field's response): 70 s on 32 vCPUs (Intel Xeon).", "Together these used 41 vCPU-minutes."]}}